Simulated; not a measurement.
{"formula": "AgScP2S6", "space_group": "P-31c", "property": "pair of antisites", "of": {"defect": "Ag and Sc on each other's sites", "charge": 0}, "method": {"name": "r²SCAN+rVV10 supercell, relaxed in a fixed cell", "program": "dft", "known_error": "It wasn't checked against measurement; in our tests larger cells changed it by up to 0.52 eV, and may change it by more where the two atoms aren't neighbours or leave their sites."}, "notes": ["Two nearby atoms of unlike elements, from among Ag and Sc, were exchanged in a supercell of 60 atoms that repeats every 10.7 Å, and all atoms were relaxed in the fixed cell.", "Only the neutral defect was calculated, though in a crystal with a gap a charged one may cost less.", "The remaining notes are on the crystal's structure and ground state.", "r²SCAN+rVV10 puts Cu's and Ag's filled d levels too high, so such a compound's gap is typically 0.6 to 1.1 eV too narrow, and can close."], "structure": {"cell": {"a": 6.163, "c": 12.914}, "sites": [["Ag", "2c", "1/3", "2/3", 0.25], ["Sc", "2a", 0, 0, 0.25], ["P", "4f", "1/3", "2/3", 0.6644], ["S", "12i", 0.0303, 0.3383, 0.6209]], "relaxed_in": "r²SCAN+rVV10", "starting_structure": "a measured one from the Crystallography Open Database"}, "values": {"energy_to_exchange_two_nearby_atoms_eV": 0.67}, "ground_state": {"method": "r²SCAN+rVV10", "program": "dft", "energy_above_hull_meV_per_atom": 0, "magnetic_order": "none"}, "notes_on_the_results": {"notes": ["The pair is Ag–Sc (3.56 Å), whose exchange takes 0.67 eV.", "The mean distance to the atoms that were nearest to each site goes from 2.78 to 2.62 Å with Sc on Ag's site (6 S) and from 2.60 to 2.75 Å with Ag on Sc's site (6 S).", "The crystal's gap in r²SCAN+rVV10 is 2.15 eV, and the swap leaves 4.0 empty states in it, about 1.7 eV above the valence band (from 1.4 to 1.8 eV in this cell). Its filled levels lie up to about 0.3 eV above the valence band.", "A learned potential (PET-OMat) gave DFT its first guess, and found no other low minimum by pushing the atoms around this pair, leaving aside any in which it goes back."]}, "run_times": {"this_property": ["The learned potential PET-OMat, relaxations of a supercell with an antisite pair (60 atoms, 1 defect position): 34 s on 16 vCPUs (AMD EPYC).", "r²SCAN+rVV10 relaxation in a fixed cell, 2 runs (60 atoms, 9 k-points, 6 steps): 24 to 30 s each on 16 vCPUs (AMD EPYC).", "r²SCAN+rVV10 single point, 5 runs: from 8 s (20 atoms, 27 k-points) to 39 s (60 atoms, 9 k-points, spin-polarised) on 16 vCPUs (AMD EPYC), summing to 1.9 min.", "Together these used 54 vCPU-minutes.", "Its runs, timed or not, include those on the perfect crystal."]}}